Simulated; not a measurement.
{"formula": "Ag3BiF7", "space_group": "Cm", "property": "band gap and magnetic moments under pressure", "method": {"name": "r²SCAN, from cells of slightly less and more volume with the shape and atoms relaxed, at 0 K", "program": "dft", "known_error": "In our tests of r²SCAN on nine mostly stiff crystals without moments, the gap's dE/d ln V was on average 1.0 eV from the measured one and its dE/dP 7 meV per GPa, though a soft crystal's error per GPa can be many times that, and those tests say nothing of a magnet's slopes."}, "notes": ["The slopes leave out spin–orbit coupling, which can change them.", "The remaining notes are on the crystal's structure and ground state.", "r²SCAN can choose the wrong magnetic order, or give one to a crystal that really has none."], "caution": "The crystal's structure or ground state is in some doubt; see the notes after the results.", "values": {"gap_slope_with_pressure_meV_per_GPa": 51.4, "gap_slope_with_log_volume_eV": -2.14, "least_direct_gap_slope_with_log_volume_eV": -2.64, "log_moment_slope_with_log_volume": 0.23, "hydrostatic_bulk_modulus_GPa": 41.8}, "structure": {"cell": {"a": 7.962, "b": 7.844, "c": 6.838, "beta": 126.21}, "sites": [["Ag", "2a", 0, 0, 0], ["Ag", "4b", 0.0131, 0.2405, 0.5023], ["Bi", "2a", 0.5306, 0, 0.9719], ["F", "2a", 0.2182, 0, 0.8634], ["F", "2a", 0.5811, 0, 0.6328], ["F", "2a", 0.9181, 0, 0.2888], ["F", "4b", 0.0873, 0.2947, 0.2296], ["F", "4b", 0.4001, 0.2482, 0.7408]], "relaxed_in": "r²SCAN", "starting_structure": "a calculated one from the Alexandria database"}, "ground_state": {"method": "r²SCAN", "program": "dft", "energy_above_hull_meV_per_atom": 39, "band_gap_eV": 0.38, "band_gap_with_spin_orbit_eV": 0.34, "magnetic_order": "antiferromagnetic", "kind_of_order_is_decided_in_this_method": false}, "notes_on_the_results": {"notes": ["With 1% less and more volume (steps of 0.01 in ln V), and the shape and atoms relaxed, in the same magnetic order, the pressure changes by +0.42 and −0.42 GPa, which is a bulk modulus of 41.8 GPa. Each 1% of volume changes a by 0.89%, b by −0.17% and c by −0.05%, and the angles too.", "The r²SCAN gap changes by +23 meV when squeezed and by −20 meV when stretched, so dE/d ln V is −2.14 eV and dE/dP is 51.4 meV per GPa.", "The least direct gap changes by +27 meV when squeezed and by −25 meV when stretched, so its dE/d ln V is −2.64 eV and its dE/dP is 63.2 meV per GPa.", "The integral of the spin density's size, which is 0.10 μB per atom, changes by −0.23% when squeezed and by +0.22% when stretched, so d ln m/d ln V is 0.23.", "The remaining notes are on the crystal's structure and ground state.", "The magnetic order is undecided, since the lowest states are too close to rank with confidence.", "The gap depends on the order: in r²SCAN and on the same k-points, another state, with a net moment of 1.0 μB per formula unit, has a gap that is 0.18 eV narrower.", "Without a U, the gap in r²SCAN of a compound with moments on an open d shell can be several times too narrow."]}, "run_times": {"this_property": ["r²SCAN relaxation in a fixed cell, 7 runs (22 atoms, 120 k-points, spin-polarised): from 62 s (4 steps) to 1.9 min (7 steps) on 16 vCPUs (AMD EPYC), summing to 10 min.", "r²SCAN single point with band energies, 3 runs (22 atoms, 120 k-points, spin-polarised): from 35 s (bands at 28 k-points) to 69 s (bands at 74 k-points) on 16 vCPUs (AMD EPYC), summing to 2.5 min.", "Together these used 3.3 vCPU-hours."]}}